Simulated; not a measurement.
{"formula": "AuSn", "space_group": "P6_3/mmc", "property": "relaxed structure and ground state", "method": {"name": "rev-vdW-DF2", "program": "VASP 6.6.1", "in_general": "The crystal is relaxed with density functional theory in VASP, a plane-wave PAW code, using rev-vdW-DF2, a nonlocal van der Waals functional, with spin. DFT starts from a learned potential's guess (PET-MAD or PET-OMat) where that lies near the starting structure, and from the starting structure too where the guess goes far. A few collinear magnetic orders are tried wherever a moment survives, and the relaxation keeps the starting symmetry unless such an order lowers it. All this is at 0 K, for perfectly ordered crystals, without zero-point energy, spin–orbit coupling or a Hubbard U. VASP gives the energies, forces and stresses, and our own optimiser moves the atoms and the cell, with the stress corrected for the finite cutoff."}, "structure": {"cell": {"a": 4.375, "c": 5.645}, "sites": [["Au", "2a", 0, 0, 0], ["Sn", "2c", "1/3", "2/3", 0.25]], "relaxed_in": "rev-vdW-DF2", "starting_structure": "a measured one from the Crystallography Open Database", "before_relaxation": {"space_group": "P6_3/mmc", "cell": {"a": 4.323, "c": 5.523}, "sites": [["Au", "2a", 0, 0, 0], ["Sn", "2c", "1/3", "2/3", 0.25]]}}, "values": {"volume_Å3_per_atom": 23.39, "density_g_per_cm3": 11.21, "formation_energy_eV_per_atom": -0.184, "band_gap_eV": 0.0, "magnetic_order": "none"}, "measured": ["Measured at an unlisted temperature: a = 4.323 Å and c = 5.523 Å (Zeitschrift für Physikalische Chemie, Abteilung B: Chemie der Elementarprozesse, Aufbau der Materie 14, 91, 1931; COD 1510301). Cells that old were often given in kX units, and so may be 0.2% too short. The relaxed volume is 4.7% larger."], "notes_on_the_results": {"notes": ["Relaxed AuSn: space group P6_3/mmc, 4 atoms in the primitive cell, 23.39 Å³ per atom, 11.21 g/cm³", "Neighbours: Au has 2 Au at 2.82 Å and 6 Sn at 2.89 Å. Sn has 6 Au at 2.89 Å. The shortest Sn–Sn distance is 3.79 Å.", "Formation energy: −0.184 eV per atom, from fcc Au (space group Fm-3m) and grey Sn (space group Fd-3m).", "Magnetism: no moments. No lower state came from starting with parallel spins.", "Band gap (rev-vdW-DF2): none, so it is a metal. The density of states at the Fermi level, averaged over about 0.1 eV, is 0.34 per eV per atom."]}, "run_times": {"this_calculation": ["VASP, rev-vdW-DF2 single point, 3 runs (4 atoms, light settings): from 26 s (294 k-points) to 37 s (100 k-points, spin-polarised) on 16 vCPUs, summing to 94 s.", "The learned potential PET-OMat, finite-difference Hessian to precondition DFT's relaxation, 2 runs (4 atoms): 8 s each on 4 vCPUs (Intel Xeon).", "VASP, rev-vdW-DF2 relaxation, 2 runs (4 atoms): 2.0 min (294 k-points, 3 steps) and 3.2 min (1,440 k-points, 4 steps) on 16 vCPUs.", "VASP, rev-vdW-DF2 single point with band energies (4 atoms, 567 k-points, bands at 114 k-points): 71 s on 16 vCPUs (Intel Xeon).", "Together these used 2.2 vCPU-hours."]}}